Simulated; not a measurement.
{"formula": "Sr3(BO3)As", "space_group": "P6_3/mmc", "property": "surface energy and band edges", "of": {"face": "(1 0 -1 3)", "terminations": ["SrO3, with B at 0.47 Å beneath it as cut", "Sr, with As at 1.12 Å beneath it as cut"]}, "method": {"name": "r²SCAN on a slab", "program": "dft"}, "notes": ["The cut isn't flat, but goes round some atoms.", "The cut breaks 9.0 Sr–As (3.25 to 3.33 Å) and 9.0 Sr–O (2.53 to 2.65 Å) bonds per nm², for the two new faces together.", "The slab's two sides differ, so its energy and stress are their means, and any pair of numbers is in the order of the terminations.", "The slab is bare and stoichiometric. A learned potential (PET-OMat) chose its cut.", "The remaining notes are on the crystal's structure and ground state.", "The gap in r²SCAN is typically 20 to 30% too narrow, by our tests."], "caution": "Some of these results are doubtful; see the notes after them.", "structure": {"cell": {"a": 5.282, "c": 12.999}, "sites": [["Sr", "2b", 0, 0, 0.25], ["Sr", "4f", "1/3", "2/3", 0.6037], ["B", "2c", "1/3", "2/3", 0.25], ["As", "2a", 0, 0, 0], ["O", "6h", 0.4841, 0.9682, 0.25]], "relaxed_in": "r²SCAN", "starting_structure": "a calculated one, made by putting other elements into a structure from the Materials Project or the Crystallography Open Database and relaxing it with the learned potential PET-OMat", "slab": {"atoms": 96, "thickness_A": 18.9, "surface_cell": {"a": 5.28, "b": 19.09, "gamma": 82.0}}}, "values": {"mean_surface_energy_J_per_m2": null, "ionisation_energy_eV": null, "electron_affinity_eV": null}, "ground_state": {"method": "r²SCAN", "program": "dft", "energy_above_hull_meV_per_atom": 0, "magnetic_order": "none"}, "notes_on_the_results": {"notes": ["As cut, the slab has an electric field inside, from a polar cut or from charge that passes between its sides, and it wasn't relaxed. Another termination of this face needn't have one. Such a field tilts a slab's levels, and makes its energy depend on its thickness. So its figures are unreliable, and none is given as a value."], "on_the_method": {"known_error": "None applies, since it gives no value."}}, "run_times": {"this_property": ["The learned potential PET-OMat, first guess at the structure, which DFT may not use (16 atoms): 12 s on 4 vCPUs (AMD EPYC).", "The learned potential PET-OMat, screening and relaxations of candidate slabs, 4 runs (at most 128 atoms): from 73 s (1 face) to 10 min (13 faces) on 16 vCPUs, summing to 23 min.", "r²SCAN single point, 12 runs: from 9 s (16 atoms, 32 k-points) to 12 min (96 atoms, 8 k-points, cell with vacuum) on 4 vCPUs, summing to 31 min.", "r²SCAN single point, 2 runs (cell with vacuum): 8 s (64 atoms, 66 k-points) and 13 s (96 atoms, 33 k-points) on one H100 GPU.", "r²SCAN single point, 14 runs: from 11 s (16 atoms, 605 k-points) to 4.4 min (80 atoms, 44 k-points, cell with vacuum) on 16 vCPUs (AMD EPYC), summing to 20 min.", "r²SCAN relaxation in a fixed cell, 6 runs (cell with vacuum): from 29 s (32 atoms, 8 k-points, 6 steps) to 6.8 min (192 atoms, 6 k-points, 7 steps) on 16 vCPUs (AMD EPYC), summing to 16 min.", "r²SCAN single point with band energies, 3 runs (cell with vacuum): from 2.2 min (64 atoms, 24 k-points, bands at 18 k-points) to 8.2 min (192 atoms, 6 k-points, bands at 10 k-points) on 16 vCPUs (AMD EPYC), summing to 17 min.", "r²SCAN single point with band energies, 2 runs (16 atoms, bands at 1 k-point): 7 s (32 k-points) and 12 s (50 k-points) on 4 vCPUs.", "HSE06 single point with band energies (16 atoms, 50 k-points, bands at 2 k-points): 24 s on 16 vCPUs (AMD EPYC).", "HSE06 single point, 3 runs (cell with vacuum): from 88 s (32 atoms, 8 k-points) to 7.3 min (96 atoms, 4 k-points) on 16 vCPUs (AMD EPYC), summing to 15 min.", "Together these used 26 vCPU-hours and 21 s of an H100.", "These runs were for 7 cuts of its faces together."]}}